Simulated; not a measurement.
{"formula": "Y4CuIn", "space_group": "C2/c", "property": "orbital make-up of the electronic states", "method": {"name": "r²SCAN, with Löwdin's projections of the states", "program": "our DFT code", "known_error": "In our tests on 61 crystals, our DFT code and VASP agreed within 0.05 eV on a centre and 1 point on a share nine times in ten, but another choice of orbitals often changes a share by 10 to 60% of itself, and typically moves a centre by 0.1 eV, or by 0.3 for an early metal's d and 0.7 for a metal's p."}, "notes": ["Our DFT code projects the states on free atoms' orbitals, made orthogonal by Löwdin's method, and our own script averages over energy, so counts and shares are approximate.", "A shell's centre is the mean energy of the middle 80% of its filled states, over all its element's atoms, and its marks are the means around their 10% and 90% points. Its count includes its share of the bonds, so a formally empty shell has one too.", "Energies are from the Fermi level, and states are counted down to −12 eV, or −17 for Y 4d, In 5s and In 5p. A shell may have gaps between its marks, so its centre is a mean and needn't be a level. Weight in a distant band can pull a mark far out, and the centre too.", "Densities of states are of both spins, and are converged to about 5%, except beside narrow peaks and in dips. Those at the Fermi level are averaged over about 0.1 eV, so beside a steep edge they take in its tail.", "The rest of the states lies in shells that aren't named, such as most elements' outer s, or in no orbital, as between the atoms. Most metals' empty p shells aren't projected on, so their neighbours' counts and shares take in part of that weight.", "The d shell of Y is wide enough to take in part of the neighbours' states, so its weight in the filled states and at the Fermi level can be too high.", "These states are calculated without spin–orbit coupling, which would split In 5p."], "caution": "The crystal's structure or ground state is in some doubt; see the notes after the results.", "values": {"filled_shells": {"Y 4d": {"electrons_per_atom": 2.0, "centre_eV": -1.35, "lower_mark_eV": -3.9, "upper_mark_eV": -0.2}, "Cu 3d": {"electrons_per_atom": 9.6, "centre_eV": -3.46, "lower_mark_eV": -3.7, "upper_mark_eV": -3.0}, "In 5s": {"electrons_per_atom": 1.2, "centre_eV": -5.72, "lower_mark_eV": -6.4, "upper_mark_eV": -3.6}, "In 5p": {"electrons_per_atom": 2.6, "centre_eV": -1.66, "lower_mark_eV": -3.1, "upper_mark_eV": -0.5}}, "states_at_the_fermi_level_per_eV_per_atom": 0.75, "mean_states_per_eV_per_atom_in_ranges_from_the_fermi_level": {"−1.5 to 0 eV": 0.85, "−0.3 to 0 eV": 0.86, "0 to 0.3 eV": 1.02, "0 to 1.5 eV": 1.1}, "shares_at_the_fermi_level_percent": {"Y 4d": 77, "In 5p": 8, "Cu 3d": 2, "In 5s": 1, "the rest": 12}, "states_at_the_fermi_level_per_eV_per_atom_of_its_element": {"Y 4d": 0.86, "Cu 3d": 0.089, "In 5s": 0.026, "In 5p": 0.38}}, "structure": {"cell": {"a": 8.758, "b": 12.705, "c": 6.291, "beta": 107.31}, "sites": [["Y", "8f", 0.1095, 0.168, 0.0483], ["Y", "8f", 0.2067, 0.4138, 0.3978], ["Cu", "4e", 0, 0.001, 0.25], ["In", "4e", 0, 0.6242, 0.25]], "relaxed_in": "r²SCAN", "starting_structure": "a calculated one from the Alexandria database"}, "ground_state": {"method": "r²SCAN", "program": "our DFT code", "energy_above_hull_meV_per_atom": 92, "magnetic_order": "ferromagnetic", "kind_of_order_is_decided_in_this_method": false}, "notes_on_the_results": {"notes": ["Within 1.5 eV of the Fermi level the density of states, per eV and atom and averaged over about 0.1 eV, is highest (1.26) at +0.50 eV. Within 1.5 eV of the Fermi level it is lowest (0.48) at the lower end of that range.", "The remaining notes are on the crystal's structure and ground state.", "The magnetic order is undecided, since a rougher run with opposed spins, which are slight within the atomic spheres, ended near or below parallel spins and wasn't followed up. DFT often gives a metal weak moments that the real one lacks, so this one's may not be real."]}, "run_times": {"this_property": ["Our DFT code, r²SCAN single point with density of states (12 atoms, 150 k-points, 1,100-point k-mesh for the density of states, spin-polarised): 4.7 min on 16 vCPUs (AMD EPYC)."]}}